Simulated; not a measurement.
{"formula": "Ba2CaAu4Ge3", "space_group": "P-4m2", "property": "relaxed structure and formation energy", "method": {"name": "r²SCAN", "program": "dft", "known_error": "On alloys and other crystals with few anions or none in our tests, it missed measured formation enthalpies by 0.05 eV per atom and volumes by 1.5% on average. Its competing phases and elements may have used any of our builds. Put on one zero, their energies agreed within 0.13 meV per atom in nine of ten, but about one magnetic run in fifty ended in another state."}, "notes": ["A learned potential took the relaxation's first steps, and DFT finished it. No distortion of lower symmetry was looked for, except any that an order of spins or orbitals brings, so the crystal may be unstable against one.", "The values with spin–orbit coupling rest on a further run, with no atom moved. All the others leave it out.", "The hull is built from a list of measured and predicted phases of these elements, in the same method. Most of those were relaxed by a learned potential and then loosely by DFT, which in a few left the potential's cell as it was.", "In our tests the cohesive energies of 22 transition metals missed by 0.4 eV per atom on average, and a compound carries its elements' errors in proportion.", "The states at the Fermi level are averaged over about 0.1 eV.", "A label such as Au1 counts that element's sites, in the structure's order.", "The formation energy is relative to bcc Ba, fcc Ca, fcc Au and diamond Ge.", "Our list of phases has no other structure of this formula, so none was compared."], "structure": {"cell": {"a": 4.644, "c": 11.267}, "sites": [["Ba", "2g", 0, 0.5, 0.2709], ["Ca", "1a", 0, 0, 0], ["Au", "1c", 0.5, 0.5, 0.5], ["Au", "1d", 0, 0, 0.5], ["Au", "2g", 0, 0.5, 0.8477], ["Ge", "1b", 0.5, 0.5, 0], ["Ge", "2g", 0, 0.5, 0.6182]], "relaxed_in": "r²SCAN", "before_relaxation": {"source": "a calculated one from the Alexandria database", "space_group": "P-4m2", "cell": {"a": 4.703, "c": 11.365}, "sites": [["Ba", "2g", 0, 0.5, 0.2708], ["Ca", "1a", 0, 0, 0], ["Au", "1c", 0.5, 0.5, 0.5], ["Au", "1d", 0, 0, 0.5], ["Au", "2g", 0, 0.5, 0.8483], ["Ge", "1b", 0.5, 0.5, 0], ["Ge", "2g", 0, 0.5, 0.6179]]}}, "values": {"formation_energy_eV_per_atom": -0.609, "energy_above_hull_meV_per_atom": 115, "cohesive_energy_eV_per_atom": 3.76, "band_gap_eV": 0.0, "states_at_fermi_level_per_eV_per_atom": 0.42, "unenhanced_sommerfeld_coefficient_mJ_per_K2_per_mol_of_atoms": 0.98, "density_g_per_cm3": 9.02, "volume_Å3_per_atom": 24.3, "magnetic_order": "none", "formation_energy_with_spin_orbit_eV_per_atom": -0.618, "band_gap_with_spin_orbit_eV": 0.0, "states_at_fermi_level_with_spin_orbit_per_eV_per_atom": 0.42, "dimensions_of_bonding": 3, "is_polar": false, "nearest_neighbours_Å": {"Au–Ge": 2.59, "Ca–Au": 2.89, "Ba–Au": 3.47}, "neighbours": {"Ba": "8 Au (4 at 3.47 and 4 at 3.55 Å), 7 Ge (4 at 3.51, 2 at 3.84 and 1 at 3.91 Å) and 2 Ca at 3.84 Å", "Ca": "4 Au at 2.89 Å, 4 Ge at 3.28 Å and 4 Ba at 3.84 Å [distorted cuboctahedron]", "Au1 and Au2": "4 Ge at 2.68 Å, 4 Au at 3.28 Å and 4 Ba at 3.47 Å", "Au3": "3 Ge (1 at 2.59 and 2 at 2.89 Å), 2 Ca at 2.89 Å and 4 Ba at 3.55 Å", "Ge1": "4 Au at 2.89 Å, 4 Ca at 3.28 Å and 4 Ba at 3.84 Å [distorted cuboctahedron]", "Ge2": "5 Au (1 at 2.59 and 4 at 2.68 Å) and 4 Ba at 3.51 Å [1 more Ba at 3.91 Å]"}, "lowest_mixture_of_other_formulas": [{"formula": "Ba2AuGe3", "space_group": "Fmmm", "share_of_atoms": 0.3, "formation_energy_eV_per_atom": -0.731, "structure_is_from": "OQMD"}, {"formula": "CaAuGe", "space_group": "Pnma", "share_of_atoms": 0.3, "formation_energy_eV_per_atom": -0.788, "structure_is_from": "the Materials Project"}, {"formula": "BaAu3Ge", "space_group": "P4/nmm", "share_of_atoms": 0.25, "formation_energy_eV_per_atom": -0.582, "structure_is_by_analogy": true}, {"formula": "BaAu2", "space_group": "P6/mmm", "share_of_atoms": 0.15, "formation_energy_eV_per_atom": -0.816, "structure_is_from": "the Materials Project"}], "energy_above_that_mixture_meV_per_atom": 115}, "notes_on_the_results": {"notes": ["No lower state came from starting with parallel or opposed spins."]}, "run_times": {"relaxation_and_ground_state": ["The learned potential PET-MAD, first guess at the structure, which DFT may not use (10 atoms): 9 s on 4 vCPUs (AMD EPYC).", "r²SCAN single point, 10 runs: from 15 s (10 atoms, 128 k-points, light settings) to 79 s (20 atoms, 64 k-points, spin-polarised, light settings) on 4 vCPUs (Intel Xeon), summing to 6.4 min.", "r²SCAN single point (20 atoms, 64 k-points, spin-polarised, light settings): 19 s on 16 vCPUs (AMD EPYC).", "r²SCAN relaxation (10 atoms, 192 k-points, 6 steps): 10 s on 16 vCPUs (AMD EPYC).", "r²SCAN single point with band energies (10 atoms, 196 k-points, bands at 101 k-points): 40 s on 16 vCPUs (Intel Xeon).", "r²SCAN single point with density of states (10 atoms, 147 k-points, 1,176-point k-mesh for the density of states): 14 s on 16 vCPUs (AMD EPYC).", "r²SCAN+SOC single point with density of states (10 atoms, 147 k-points, 1,176-point k-mesh for the density of states): 58 s on 16 vCPUs (AMD EPYC).", "Together these used 64 vCPU-minutes."]}}